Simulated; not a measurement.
{"series": "Wet etching by H₃PO₄, with 6 further water molecules: Si–NHSiH₃, with OH or F on the centre", "what_changes": "the number of F groups on the centre", "about": "These values are gathered from the members' own records, and the series may have further members that aren't given here. A pair of members is compared in the methods that have both. The methods disagree on it if two put it in opposite orders, each by more than any stated margin, and it's otherwise too close to tell if one is within that margin. Signs are counted likewise. A percentage is null where the mean size is within the margin. Agreement between methods doesn't show that they're right.", "quantities": [{"quantity": "the free-energy barrier at 25 °C, in kJ/mol, as the largest rise from the separate reactants, their complex or an intermediate", "methods_and_checks": ["Each cluster is a free molecule, whose name gives the bond that breaks after a dash, or as atoms 1 and 2 of its SMILES, and one step's rate isn't a film's etch rate. The functionals' values are def2-TZVPD single points by PySCF 2.15.1, in SMD water unless another continuum is named, on B3LYP-D4's structures, which a learned potential proposed, and with B3LYP-D4's vibrations. Any CCSD(T) is Psi4 1.11's DLPNO, with MP2's correction to the basis limit and ωB97M-V's solvation. The separate reactants are the cluster alone, and the etchant with its waters, each at 1 mol/L but for water, which is pure. Every method's barrier is along the path whose top is the lowest found by ωB97M-V, though it may start from a minimum beside that path, and every method's highest free energy is on that same path, which needn't be the lowest by the other methods. These calculations missed their check against measurements. ωB97M-V's barriers are 13 kJ/mol (17%) off on average for molecules in water, and order 49 of 53 clearly different pairs rightly, but its differences are about as far off as the measured ones are large. Against films' etch rates it's 27 kJ/mol (30%) off for Si, Ge and their compounds, and 44 (54%) too low for metals' oxides. It orders only 24 of 35 clear pairs of films rightly, and wrongly makes nitride faster than silica in dilute HF, and Ge slower than Si in H₂O₂."], "members": [{"member": "Si(OH)₃–NHSiH₃", "note": "Associative.", "ωB97M-V": 36.5, "PBE0-D3(BJ)": 38.4, "r²SCAN-D4": 33.6, "LC-ωPBE-D3(BJ)": 38.1, "ωB97M-V in C-PCM": 41.5}, {"member": "SiF₃–NHSiH₃", "note": "Associative.", "ωB97M-V": 44.0, "PBE0-D3(BJ)": 40.9, "r²SCAN-D4": 40.0, "LC-ωPBE-D3(BJ)": 45.7, "ωB97M-V in C-PCM": 52.5}], "agreement": {"margin": 4.0, "all methods": {"on_each_member's_sign": {"agree": 2, "disagree": 0}, "on_each_pair's_order": {"agree": 0, "disagree": 0, "too_close_to_tell": 1}}, "PBE0-D3(BJ) against ωB97M-V": {"on_each_member's_sign": {"agree": 2, "disagree": 0}, "on_each_pair's_order": {"agree": 0, "disagree": 0, "too_close_to_tell": 1}, "mean_difference": -0.6, "mean_absolute_difference_as_percent_of_the_mean_size": 6.2, "mean_absolute_difference_in_changes_between_members_as_percent_of_their_mean_size": 66.7}, "r²SCAN-D4 against ωB97M-V": {"on_each_member's_sign": {"agree": 2, "disagree": 0}, "on_each_pair's_order": {"agree": 1, "disagree": 0}, "mean_difference": -3.45, "mean_absolute_difference_as_percent_of_the_mean_size": 8.6, "mean_absolute_difference_in_changes_between_members_as_percent_of_their_mean_size": 14.7}, "LC-ωPBE-D3(BJ) against ωB97M-V": {"on_each_member's_sign": {"agree": 2, "disagree": 0}, "on_each_pair's_order": {"agree": 1, "disagree": 0}, "mean_difference": 1.65, "mean_absolute_difference_as_percent_of_the_mean_size": 4.1, "mean_absolute_difference_in_changes_between_members_as_percent_of_their_mean_size": 1.3}, "ωB97M-V in C-PCM against ωB97M-V": {"on_each_member's_sign": {"agree": 2, "disagree": 0}, "on_each_pair's_order": {"agree": 1, "disagree": 0}, "mean_difference": 6.75, "mean_absolute_difference_as_percent_of_the_mean_size": 16.8, "mean_absolute_difference_in_changes_between_members_as_percent_of_their_mean_size": 46.7}}}, {"quantity": "the path's highest free energy above the separate reactants at 25 °C, in kJ/mol", "methods_and_checks": ["Each cluster is a free molecule, whose name gives the bond that breaks after a dash, or as atoms 1 and 2 of its SMILES, and one step's rate isn't a film's etch rate. The functionals' values are def2-TZVPD single points by PySCF 2.15.1, in SMD water unless another continuum is named, on B3LYP-D4's structures, which a learned potential proposed, and with B3LYP-D4's vibrations. Any CCSD(T) is Psi4 1.11's DLPNO, with MP2's correction to the basis limit and ωB97M-V's solvation. The separate reactants are the cluster alone, and the etchant with its waters, each at 1 mol/L but for water, which is pure. Every method's barrier is along the path whose top is the lowest found by ωB97M-V, though it may start from a minimum beside that path, and every method's highest free energy is on that same path, which needn't be the lowest by the other methods. These calculations missed their check against measurements. ωB97M-V's barriers are 13 kJ/mol (17%) off on average for molecules in water, and order 49 of 53 clearly different pairs rightly, but its differences are about as far off as the measured ones are large. Against films' etch rates it's 27 kJ/mol (30%) off for Si, Ge and their compounds, and 44 (54%) too low for metals' oxides. It orders only 24 of 35 clear pairs of films rightly, and wrongly makes nitride faster than silica in dilute HF, and Ge slower than Si in H₂O₂."], "members": [{"member": "Si(OH)₃–NHSiH₃", "ωB97M-V": 36.5, "PBE0-D3(BJ)": 38.4, "r²SCAN-D4": 33.6, "LC-ωPBE-D3(BJ)": 38.1, "ωB97M-V in C-PCM": 41.5}, {"member": "SiF₃–NHSiH₃", "ωB97M-V": 34.9, "PBE0-D3(BJ)": 38.5, "r²SCAN-D4": 31.2, "LC-ωPBE-D3(BJ)": 36.1, "ωB97M-V in C-PCM": 52.5}], "agreement": {"margin": 4.0, "all methods": {"on_each_member's_sign": {"agree": 2, "disagree": 0}, "on_each_pair's_order": {"agree": 0, "disagree": 0, "too_close_to_tell": 1}}, "PBE0-D3(BJ) against ωB97M-V": {"on_each_member's_sign": {"agree": 2, "disagree": 0}, "on_each_pair's_order": {"agree": 0, "disagree": 0, "too_close_to_tell": 1}, "mean_difference": 2.75, "mean_absolute_difference_as_percent_of_the_mean_size": 7.7, "mean_absolute_difference_in_changes_between_members_as_percent_of_their_mean_size": null}, "r²SCAN-D4 against ωB97M-V": {"on_each_member's_sign": {"agree": 2, "disagree": 0}, "on_each_pair's_order": {"agree": 0, "disagree": 0, "too_close_to_tell": 1}, "mean_difference": -3.3, "mean_absolute_difference_as_percent_of_the_mean_size": 9.2, "mean_absolute_difference_in_changes_between_members_as_percent_of_their_mean_size": null}, "LC-ωPBE-D3(BJ) against ωB97M-V": {"on_each_member's_sign": {"agree": 2, "disagree": 0}, "on_each_pair's_order": {"agree": 0, "disagree": 0, "too_close_to_tell": 1}, "mean_difference": 1.4, "mean_absolute_difference_as_percent_of_the_mean_size": 3.9, "mean_absolute_difference_in_changes_between_members_as_percent_of_their_mean_size": null}, "ωB97M-V in C-PCM against ωB97M-V": {"on_each_member's_sign": {"agree": 2, "disagree": 0}, "on_each_pair's_order": {"agree": 0, "disagree": 0, "too_close_to_tell": 1}, "mean_difference": 11.3, "mean_absolute_difference_as_percent_of_the_mean_size": 31.7, "mean_absolute_difference_in_changes_between_members_as_percent_of_their_mean_size": null}}}, {"quantity": "the free energy of the whole reaction with the neutral reagent, between separate molecules with no explicit water at 25 °C, in kJ/mol", "methods_and_checks": ["Each cluster is a free molecule, whose name gives the bond that breaks after a dash, or as atoms 1 and 2 of its SMILES, and one step's rate isn't a film's etch rate. The functionals' values are def2-TZVPD single points by PySCF 2.15.1, in SMD water unless another continuum is named, on B3LYP-D4's structures, which a learned potential proposed, and with B3LYP-D4's vibrations. Any CCSD(T) is Psi4 1.11's DLPNO, with MP2's correction to the basis limit and ωB97M-V's solvation. The separate reactants are the cluster alone, and the etchant with its waters, each at 1 mol/L but for water, which is pure.", "Against eight measured equilibria, ωB97M-V's net reactions are 28 kJ/mol (109%) too favourable for the four in which HF replaces a borate's OH, and 6 (47%) off on average for the rest."], "members": [{"member": "Si(OH)₃–NHSiH₃", "ωB97M-V": -30.0, "PBE0-D3(BJ)": -28.2, "r²SCAN-D4": -32.0, "LC-ωPBE-D3(BJ)": -28.0, "CCSD(T)": -30.6, "ωB97M-V in C-PCM": -35.9}, {"member": "SiF₃–NHSiH₃", "ωB97M-V": -6.0, "PBE0-D3(BJ)": -4.5, "r²SCAN-D4": -9.4, "LC-ωPBE-D3(BJ)": -3.5, "CCSD(T)": -8.1, "ωB97M-V in C-PCM": -10.7}], "agreement": {"margin": 4.0, "all methods": {"on_each_member's_sign": {"agree": 1, "disagree": 0, "too_close_to_tell": 1}, "on_each_pair's_order": {"agree": 1, "disagree": 0}}, "PBE0-D3(BJ) against ωB97M-V": {"on_each_member's_sign": {"agree": 2, "disagree": 0}, "on_each_pair's_order": {"agree": 1, "disagree": 0}, "mean_difference": 1.65, "mean_absolute_difference_as_percent_of_the_mean_size": 9.2, "mean_absolute_difference_in_changes_between_members_as_percent_of_their_mean_size": 1.3}, "r²SCAN-D4 against ωB97M-V": {"on_each_member's_sign": {"agree": 2, "disagree": 0}, "on_each_pair's_order": {"agree": 1, "disagree": 0}, "mean_difference": -2.7, "mean_absolute_difference_as_percent_of_the_mean_size": 15.0, "mean_absolute_difference_in_changes_between_members_as_percent_of_their_mean_size": 5.8}, "LC-ωPBE-D3(BJ) against ωB97M-V": {"on_each_member's_sign": {"agree": 1, "disagree": 0, "too_close_to_tell": 1}, "on_each_pair's_order": {"agree": 1, "disagree": 0}, "mean_difference": 2.25, "mean_absolute_difference_as_percent_of_the_mean_size": 12.5, "mean_absolute_difference_in_changes_between_members_as_percent_of_their_mean_size": 2.1}, "CCSD(T) against ωB97M-V": {"on_each_member's_sign": {"agree": 2, "disagree": 0}, "on_each_pair's_order": {"agree": 1, "disagree": 0}, "mean_difference": -1.35, "mean_absolute_difference_as_percent_of_the_mean_size": 7.5, "mean_absolute_difference_in_changes_between_members_as_percent_of_their_mean_size": 6.2}, "ωB97M-V in C-PCM against ωB97M-V": {"on_each_member's_sign": {"agree": 2, "disagree": 0}, "on_each_pair's_order": {"agree": 1, "disagree": 0}, "mean_difference": -5.3, "mean_absolute_difference_as_percent_of_the_mean_size": 29.4, "mean_absolute_difference_in_changes_between_members_as_percent_of_their_mean_size": 5.0}}}]}